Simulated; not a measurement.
{"formula": "AgCd2AlTe4", "space_group": "I-42m", "property": "Pockels effect", "method": {"name": "r²SCAN perturbation theory for χ⁽²⁾, the Raman tensors and the Born charges, and r²SCAN+rVV10 finite displacements for the vibrations at Γ, in a clamped cell at 0 K and at low optical frequency", "program": "The DFT code, with our own scripts for combining those by Veithen, Gonze and Ghosez's formula", "known_error": "In our tests on three crystals whose gaps in r²SCAN are under 1.5 eV, CdSe's r was 0.9 times the measured one, GaAs's 1.4 times, and CuCl's had the wrong sign."}, "notes": ["r is in Voigt's notation, with x, y and z along a, b and c. Symmetry gives the entries that aren't listed, and all change sign in the inverted crystal.", "Each largest value is over all polarisations of the light and directions of the field. The field's sense, which isn't given, is the one that makes r positive, and its parts' signs follow that.", "A field E changes the refractive index n by −n³rE/2.", "The values leave out spin–orbit coupling.", "The remaining notes are on the crystal's structure and ground state.", "r²SCAN+rVV10 puts Cu's and Ag's filled d levels too high, so such a compound's gap is typically 0.6 to 1.1 eV too narrow, and can close.", "With spin–orbit coupling a gap in r²SCAN+rVV10 is usually too narrow, so it needn't be nearer the real one than the gap without."], "caution": "Some of these results are doubtful; see the notes after them.", "structure": {"cell": {"a": 6.431, "c": 12.524}, "sites": [["Ag", "2a", 0, 0, 0], ["Cd", "4d", 0, 0.5, 0.25], ["Al", "2b", 0, 0, 0.5], ["Te", "8i", 0.239, 0.239, 0.3825]], "relaxed_in": "r²SCAN+rVV10", "starting_structure": "a calculated one, made by putting other elements into a structure from the Materials Project or the Crystallography Open Database and relaxing it with the learned potential PET-OMat"}, "values": {"largest_r_pm_per_V": 5.7, "largest_n3r_pm_per_V": 118, "largest_n3r_over_the_permittivity_along_the_field_pm_per_V": 11.6, "of_the_largest_r": {"light_polarised": "at θ = 52° from z and φ = 45° from x", "field": "at θ = 61° from z and φ = 45° from x", "electrons_part_pm_per_V": 4.56, "ions_part_pm_per_V": 1.14, "clamped_permittivity_along_the_field": 10.1, "vibrations_that_give_most": [{"frequency_cm-1": 114, "part_pm_per_V": 0.5, "kinetic_energy": "48% on Ag, 27% on Te and 23% on Cd"}, {"frequency_cm-1": 61, "part_pm_per_V": 0.19, "kinetic_energy": "49% on Te and 45% on Cd"}, {"frequency_cm-1": 30, "part_pm_per_V": 0.18, "kinetic_energy": "41% on Te, 33% on Ag and 27% on Cd"}]}, "r_pm_per_V": {"r41": 5.14, "r63": 4.45}, "electrons_parts_pm_per_V": {"r41": 3.98, "r63": 3.94}, "ions_parts_pm_per_V": {"r41": 1.16, "r63": 0.52}, "refractive_indices_for_light_polarised": {"across c": 2.749, "along c": 2.735}}, "ground_state": {"method": "r²SCAN+rVV10", "program": "dft", "energy_above_hull_meV_per_atom": 1, "magnetic_order": "none"}, "notes_on_the_results": {"notes": ["The electrons' response keeps r²SCAN's own gap, which is about 1.4 eV on its k-mesh, though a mesh can miss the band edges. The cell is clamped, as above its acoustic resonances, so the part that a piezoelectric strain adds is left out.", "The product n³r is largest for about the same light and field as r.", "The ratio of n³r to the clamped permittivity along the field is largest for about the same light and field as r.", "The k-points, the basis and the real-space grids leave an error of up to about 13% of the largest entry of χ⁽²⁾ or of the Raman tensors. That is the program's own bound, whose part from the k-points was 2 to 25 times the true error in our tests."]}, "run_times": {"this_property": ["r²SCAN DFPT Raman tensors and χ⁽²⁾ with their ground state, 3 runs (8 atoms): from 9.4 min (4×4×4 k-mesh, 6×6×6 k-mesh for the field's response in a reduced basis) to 1.8 h (7×7×7 k-mesh, 1,200-point k-mesh for the field's response in a reduced basis) on 16 vCPUs, summing to 3.2 h.", "r²SCAN+rVV10 finite-difference Γ-point phonons with their ground state (8 atoms, 5×5×5 k-mesh): 2.4 min on 16 vCPUs (AMD EPYC).", "r²SCAN DFPT permittivity and Born charges with their ground state (8 atoms, 5×5×5 k-mesh, 10×10×10 k-mesh for the field's response in a reduced basis): 2.6 min on 16 vCPUs (AMD EPYC).", "Together these used 53 vCPU-hours."]}}